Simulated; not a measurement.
{"formula": "Y5Rh2Te", "space_group": "I4/mcm", "property": "Bader charges", "method": {"name": "r²SCAN, with Bader's analysis of an all-electron density by linearised augmented plane waves (LAPW), on the structure that was relaxed by PAW", "program": "The DFT code, after a first analysis in the DFT code", "known_error": "LAPW is used since a first analysis by PAW showed a very flat density between the atoms. There a small change of the density can create, remove or multiply the electrons outside the atoms, and the DFT code warns that even a small error or strain can change an atom's charge by over 1 e. We give no figure for LAPW's own error, and these values are for one functional, one volume and one k-mesh, and for its default basis. A larger basis can still change or remove a faint maximum."}, "notes": ["Sites are numbered by element in the order of the structure's list, and are given only where an element's atoms differ by 0.05 e or more.", "A Bader charge is not an oxidation state: in a salt it's usually smaller, and in an alloy it also counts how the atoms share the space.", "Our own script averages the atoms' charges, and gives any maximum of the density on a bond between two like atoms of a non-metal or metalloid to those atoms.", "Electrons between the atoms, as in an electride, count as an atom's unless the density has a maximum there.", "The values leave out spin–orbit coupling."], "values": {"mean_charges_e": {"Y": 1.39, "Rh": -2.52, "Te": -1.8}, "charges_of_unlike_sites_e": {"Y1": 1.44, "Y2": 1.37}, "mean_basin_volumes_Å3": {"Y": 18.9, "Rh": 33.2, "Te": 41.2}, "electrons_outside_the_atoms_per_formula_unit": 0.09}, "structure": {"cell": {"a": 7.697, "c": 13.713}, "sites": [["Y", "4c", 0, 0, 0], ["Y", "16l", 0.1544, 0.6544, 0.1359], ["Rh", "8h", 0.3569, 0.8569, 0], ["Te", "4a", 0, 0, 0.25]], "relaxed_in": "r²SCAN", "starting_structure": "a calculated one from the Alexandria database"}, "ground_state": {"method": "r²SCAN", "program": "dft", "energy_above_hull_meV_per_atom": 36, "magnetic_order": "none", "kind_of_order_is_decided_in_this_method": false}, "notes_on_the_results": {"notes": ["The density has maxima away from the nuclei, whose 0.09 electrons per formula unit belong to no atom.", "Those maxima are faint: on the way to a nearby nucleus the density falls by at most 0.17%. The charges of a formula unit's atoms add up to the electrons outside the atoms, and so depend on them too.", "No other run in this record confirms LAPW's figures."]}, "run_times": {"this_property": ["r²SCAN single point with Bader charges (16 atoms, 245 k-points): 51 s on 4 vCPUs (Intel Xeon).", "r²SCAN all-electron LAPW single point with Bader charges (16 atoms, 245 k-points): 5.2 min on 4 vCPUs (Intel Xeon).", "Together these used 24 vCPU-minutes."]}}